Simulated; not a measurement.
{"material": "In(101) on NbC(110) (rock salt structure)", "family": "metal films on conducting carbides and nitrides", "design": {"metal": "In(101)", "substrate": "NbC(110)"}, "interface": "In(101) on NbC(110) (rock salt structure)", "metal_structure": "body-centred tetragonal", "model": "A clean film on a clean face, at 0 K. It is strained to a common cell with at least six of its atoms to a layer, and never to a smaller one or a multiple of that, even where the two lattices match, so it usually meets the face at many different sites. The work of adhesion is the work to part them, or twice the metal's surface energy if that is less. The contact angle follows from it by the Young–Dupré equation.", "method": "r²SCAN+rVV10 with PAW at 450 eV, in the DFT code. The learned potential PET-MAD searched for the face's reconstruction and the film's placing, and DFT relaxed the lowest that it found, with the ceramic's lower half held and the film's outer layers rigid. There is no dipole correction. Each material's crystal and surface energy, and an insulator's band edges, were calculated once beforehand, and aren't among this design's timed runs.", "check_against_measurements": {"summary": "The work of adhesion was compared with published wetting, mostly read at second hand (Samsonov 1980, Xiao 1996, Nicholas 1998, Frage 2002, and others). Nearly all is of liquid drops, whose works were divided by 0.78, the median ratio of the liquids' measured tensions to the calculated surface energies. Only six pairs on these crystals were scored, too few for a verdict. Changes between Ag, Cu, Co and Ni on TiN were 0.89 J/m² off, against 1.68 for predicting none. The one change of substrate was 2.7 J/m² off, against a single doubtful angle for Co on ZrN, so the least change is supported only for a change of metal. On TiN and TiC, Ag, Cu, Co and Sn came out 0.5 to 1.2 J/m² too high. Pairs that reacted in the laboratory or were disputed were left out, though some are allowed here, such as Co on TiC. The angle was not scored, and the height is unchecked. Those six are all on the rock salt structure. Two that were found later, Cu on Mo₂C and Ag on Ti₂SnC, were missed by 0.1 and 0.2 J/m². The second was calculated to wet fully, so its value is just twice silver's surface energy. The other structures are unchecked, as are films of Sb, Bi and compounds.", "properties": {"work of adhesion": {"bar": "missed, with an error in a change of 1.30 J/m² where at most 0.45 was allowed, on 4 independent changes where 8 were needed", "least_change_taken_as_resolved": "1.5 J/m²"}}}, "known_limit": "The work to part is the strained film's, while the metal's surface energy is the unstrained one. The contact angle, the cap on the work of adhesion and any interface energy therefore mix the two, and may be biased where the strain changes the film's area by over 5%, as it does in this cell. The size of that bias wasn't calculated.", "caution": "Some of these results are doubtful; see the notes after them.", "work_of_adhesion_J_per_m2": 1.03, "work_to_part_J_per_m2": 2.37, "work_to_part_before_sides_relax_J_per_m2": 2.61, "work_to_part_by_PET_MAD_J_per_m2": 2.0, "given_back_as_sides_relax_J_per_m2": {"film": 0.17, "ceramic": 0.07}, "contact_angle_degrees": 0, "metal_surface_energy_J_per_m2": 0.52, "ceramic_surface_energy_mean_of_both_faces_J_per_m2": 3.48, "first_layer_above_highest_ceramic_atom_angstrom": 2.21, "first_layer_to_nearest_ceramic_atom": {"In–Nb": {"least_angstrom": 2.96, "mean_angstrom": 3.04, "film_atoms": 11, "film_atoms_near_the_least": 11, "near_means_within_angstrom": 0.35}, "In–C": {"least_angstrom": 2.25, "mean_angstrom": 2.86, "film_atoms": 11, "film_atoms_near_the_least": 6, "near_means_within_angstrom": 0.35}}, "in_the_top_angstrom_of_a_cell_of_the_bare_face": "1 C and 1 Nb", "area_angstrom2": 99.1, "film_principal_strains": [-0.0184, -0.0335], "angle_as_laid_between_film_shortest_in_plane_bond_and_face_shortest_repeat_degrees": 23.0, "k_mesh": [5, 2, 1], "structure_relaxed_by_PET_MAD": {"cell_angstrom": [[3.165, 4.475, 0.0], [-15.823, 8.951, 0.0], [0.0, 0.0, 29.65]], "elements": ["Nb", "Nb", "Nb", "Nb", "Nb", "Nb", "Nb", "C", "C", "C", "C", "C", "C", "C", "Nb", "Nb", "Nb", "Nb", "Nb", "Nb", "Nb", "C", "C", "C", "C", "C", "C", "C", "Nb", "Nb", "Nb", "Nb", "Nb", "Nb", "Nb", "C", "C", "C", "C", "C", "C", "C", "Nb", "Nb", "Nb", "Nb", "Nb", "Nb", "Nb", "C", "C", "C", "C", "C", "C", "C", "Nb", "Nb", "Nb", "Nb", "Nb", "Nb", "Nb", "C", "C", "C", "C", "C", "C", "C", "Nb", "Nb", "Nb", "Nb", "Nb", "Nb", "Nb", "C", "C", "C", "C", "C", "C", "C", "In", "In", "In", "In", "In", "In", "In", "In", "In", "In", "In", "In", "In", "In", "In", "In", "In", "In", "In", "In", "In", "In", "In", "In", "In", "In", "In", "In", "In", "In", "In", "In", "In", "In", "In", "In", "In", "In", "In", "In", "In", "In", "In", "In"], "positions_angstrom": [[-11.076, 11.188, 5.678], [-11.076, 6.713, 5.678], [-4.747, 6.713, 5.678], [-7.911, 6.713, 5.678], [-1.582, 6.713, 5.678], [1.582, 2.238, 5.678], [-1.582, 2.238, 5.678], [-11.076, 8.951, 5.5], [-7.911, 8.951, 5.5], [-4.747, 4.476, 5.5], [-7.911, 4.476, 5.5], [-1.582, 4.476, 5.5], [-14.24, 8.951, 5.5], [1.582, 4.476, 5.5], [-12.658, 8.951, 6.98], [-9.494, 8.951, 6.98], [-6.329, 4.476, 6.98], [-6.329, 8.951, 6.98], [-3.165, 4.476, 6.98], [-0.0, 0.0, 6.98], [-0.0, 4.476, 6.98], [-12.658, 11.188, 7.043], [-9.493, 11.188, 7.043], [-6.329, 6.713, 7.043], [-9.493, 6.713, 7.043], [-3.164, 6.713, 7.043], [0.0, 2.238, 7.043], [-3.164, 2.238, 7.043], [-11.076, 11.188, 8.652], [-11.076, 6.713, 8.652], [-4.747, 6.713, 8.652], [-7.911, 6.713, 8.652], [-1.582, 6.713, 8.652], [1.582, 2.238, 8.652], [-1.582, 2.238, 8.652], [-11.076, 8.951, 8.652], [-7.911, 8.951, 8.652], [-4.747, 4.475, 8.652], [-7.911, 4.475, 8.652], [-1.582, 4.475, 8.652], [-14.24, 8.951, 8.652], [1.582, 4.475, 8.652], [-12.654, 8.942, 10.245], [-9.493, 8.953, 10.255], [-6.322, 4.487, 10.248], [-6.334, 8.963, 10.245], [-3.164, 4.48, 10.245], [-0.009, -0.006, 10.246], [-0.0, 4.475, 10.246], [-12.663, 11.179, 10.224], [-9.502, 11.181, 10.229], [-6.326, 6.72, 10.224], [-9.487, 6.717, 10.23], [-3.155, 6.716, 10.222], [-0.012, 2.233, 10.222], [-3.164, 2.237, 10.228], [-11.109, 11.173, 11.898], [-11.081, 6.711, 11.863], [-4.73, 6.728, 11.83], [-7.884, 6.728, 11.896], [-1.577, 6.713, 11.86], [1.561, 2.224, 11.829], [-1.59, 2.24, 11.863], [-11.08, 8.941, 11.893], [-7.91, 8.955, 11.896], [-4.726, 4.48, 11.838], [-7.903, 4.487, 11.845], [-1.582, 4.475, 11.841], [-14.253, 8.937, 11.84], [1.56, 4.469, 11.84], [-12.709, 8.935, 13.286], [-9.5, 8.949, 13.324], [-6.298, 4.484, 13.27], [-6.285, 8.974, 13.288], [-3.157, 4.493, 13.28], [-0.03, -0.008, 13.267], [-0.011, 4.463, 13.284], [-12.671, 11.161, 13.399], [-9.498, 11.179, 13.376], [-6.323, 6.733, 13.401], [-9.492, 6.713, 13.378], [-3.138, 6.714, 13.436], [-0.029, 2.228, 13.44], [-3.162, 2.234, 13.435], [-4.787, 6.312, 15.173], [-7.408, 8.477, 15.962], [-9.326, 11.092, 15.643], [-11.465, 13.182, 15.935], [-14.295, 14.995, 15.303], [-17.346, 16.317, 15.286], [-4.328, 9.19, 15.959], [-6.463, 11.284, 15.643], [-11.543, 9.407, 15.931], [-14.201, 11.607, 15.175], [-17.425, 13.416, 15.922], [-6.522, 8.187, 18.773], [-9.188, 10.286, 18.694], [-11.856, 12.405, 18.761], [-14.354, 14.536, 18.406], [-16.951, 16.456, 18.411], [-3.619, 9.46, 18.787], [-6.314, 11.522, 18.778], [-8.975, 13.63, 18.798], [-11.478, 15.732, 18.201], [-17.204, 13.215, 18.827], [-19.801, 15.194, 18.123], [-5.799, 6.377, 21.451], [-8.388, 8.412, 21.451], [-10.977, 10.446, 21.451], [-13.566, 12.48, 21.451], [-16.156, 14.514, 21.451], [-18.745, 16.548, 21.451], [-5.511, 9.632, 21.451], [-8.1, 11.666, 21.451], [-10.69, 13.701, 21.451], [-13.279, 15.735, 21.451], [-15.868, 17.769, 21.451], [-4.818, 8.04, 24.15], [-7.408, 10.075, 24.15], [-9.997, 12.109, 24.15], [-12.586, 14.143, 24.15], [-15.175, 16.177, 24.15], [-17.764, 18.212, 24.15], [-4.531, 11.295, 24.15], [-10.284, 8.854, 24.15], [-12.874, 10.888, 24.15], [-15.463, 12.922, 24.15], [-18.052, 14.957, 24.15]]}, "structure_relaxed_by_DFT": {"cell_angstrom": [[3.165, 4.475, 0.0], [-15.823, 8.951, 0.0], [0.0, 0.0, 29.65]], "elements": ["Nb", "Nb", "Nb", "Nb", "Nb", "Nb", "Nb", "C", "C", "C", "C", "C", "C", "C", "Nb", "Nb", "Nb", "Nb", "Nb", "Nb", "Nb", "C", "C", "C", "C", "C", "C", "C", "Nb", "Nb", "Nb", "Nb", "Nb", "Nb", "Nb", "C", "C", "C", "C", "C", "C", "C", "Nb", "Nb", "Nb", "Nb", "Nb", "Nb", "Nb", "C", "C", "C", "C", "C", "C", "C", "Nb", "Nb", "Nb", "Nb", "Nb", "Nb", "Nb", "C", "C", "C", "C", "C", "C", "C", "Nb", "Nb", "Nb", "Nb", "Nb", "Nb", "Nb", "C", "C", "C", "C", "C", "C", "C", "In", "In", "In", "In", "In", "In", "In", "In", "In", "In", "In", "In", "In", "In", "In", "In", "In", "In", "In", "In", "In", "In", "In", "In", "In", "In", "In", "In", "In", "In", "In", "In", "In", "In", "In", "In", "In", "In", "In", "In", "In", "In", "In", "In"], "positions_angstrom": [[-11.076, 11.188, 5.678], [-11.076, 6.713, 5.678], [-4.747, 6.713, 5.678], [-7.911, 6.713, 5.678], [-1.582, 6.713, 5.678], [1.582, 2.238, 5.678], [-1.582, 2.238, 5.678], [-11.076, 8.951, 5.5], [-7.911, 8.951, 5.5], [-4.747, 4.476, 5.5], [-7.911, 4.476, 5.5], [-1.582, 4.476, 5.5], [-14.24, 8.951, 5.5], [1.582, 4.476, 5.5], [-12.658, 8.951, 6.98], [-9.494, 8.951, 6.98], [-6.329, 4.476, 6.98], [-6.329, 8.951, 6.98], [-3.165, 4.476, 6.98], [-0.0, 0.0, 6.98], [-0.0, 4.476, 6.98], [-12.658, 11.188, 7.043], [-9.493, 11.188, 7.043], [-6.329, 6.713, 7.043], [-9.493, 6.713, 7.043], [-3.164, 6.713, 7.043], [0.0, 2.238, 7.043], [-3.164, 2.238, 7.043], [-11.076, 11.188, 8.652], [-11.076, 6.713, 8.652], [-4.747, 6.713, 8.652], [-7.911, 6.713, 8.652], [-1.582, 6.713, 8.652], [1.582, 2.238, 8.652], [-1.582, 2.238, 8.652], [-11.076, 8.951, 8.652], [-7.911, 8.951, 8.652], [-4.747, 4.475, 8.652], [-7.911, 4.475, 8.652], [-1.582, 4.475, 8.652], [-14.24, 8.951, 8.652], [1.582, 4.475, 8.652], [-12.657, 8.937, 10.26], [-9.492, 8.946, 10.262], [-6.326, 4.474, 10.254], [-6.327, 8.952, 10.26], [-3.156, 4.467, 10.257], [-0.001, -0.009, 10.253], [-0.006, 4.468, 10.26], [-12.664, 11.181, 10.219], [-9.499, 11.18, 10.222], [-6.322, 6.709, 10.219], [-9.486, 6.712, 10.222], [-3.158, 6.709, 10.216], [-0.005, 2.228, 10.217], [-3.163, 2.231, 10.226], [-11.099, 11.181, 11.89], [-11.073, 6.708, 11.846], [-4.743, 6.729, 11.826], [-7.879, 6.712, 11.89], [-1.572, 6.691, 11.864], [1.58, 2.21, 11.824], [-1.588, 2.252, 11.871], [-11.079, 8.944, 11.862], [-7.903, 8.948, 11.863], [-4.734, 4.475, 11.832], [-7.905, 4.477, 11.837], [-1.581, 4.471, 11.835], [-14.243, 8.94, 11.836], [1.572, 4.466, 11.834], [-12.68, 8.932, 13.271], [-9.492, 8.944, 13.281], [-6.316, 4.46, 13.255], [-6.301, 8.961, 13.273], [-3.157, 4.493, 13.257], [-0.005, -0.004, 13.252], [-0.003, 4.45, 13.26], [-12.656, 11.165, 13.377], [-9.481, 11.175, 13.354], [-6.324, 6.726, 13.378], [-9.498, 6.711, 13.35], [-3.146, 6.713, 13.425], [-0.017, 2.225, 13.429], [-3.16, 2.23, 13.4], [-4.773, 6.367, 15.151], [-7.32, 8.435, 16.013], [-9.319, 11.024, 15.597], [-11.514, 13.038, 15.956], [-14.308, 14.926, 15.349], [-17.297, 16.335, 15.324], [-4.275, 9.278, 15.978], [-6.45, 11.315, 15.59], [-11.595, 9.407, 15.985], [-14.204, 11.504, 15.148], [-17.405, 13.39, 15.934], [-6.504, 8.237, 18.799], [-9.18, 10.315, 18.656], [-11.863, 12.392, 18.794], [-14.358, 14.526, 18.483], [-16.925, 16.46, 18.464], [-3.581, 9.475, 18.803], [-6.319, 11.568, 18.683], [-8.985, 13.62, 18.815], [-11.491, 15.74, 18.175], [-17.207, 13.224, 18.827], [-19.771, 15.201, 18.11], [-5.841, 6.445, 21.442], [-8.43, 8.48, 21.442], [-11.02, 10.514, 21.442], [-13.609, 12.548, 21.442], [-16.198, 14.582, 21.442], [-18.787, 16.617, 21.442], [-5.554, 9.7, 21.442], [-8.143, 11.734, 21.442], [-10.732, 13.769, 21.442], [-13.321, 15.803, 21.442], [-15.91, 17.837, 21.442], [-4.861, 8.108, 24.141], [-7.45, 10.143, 24.141], [-10.039, 12.177, 24.141], [-12.628, 14.211, 24.141], [-15.218, 16.245, 24.141], [-17.807, 18.28, 24.141], [-4.573, 11.363, 24.141], [-10.327, 8.922, 24.141], [-12.916, 10.956, 24.141], [-15.505, 12.991, 24.141], [-18.094, 15.025, 24.141]]}, "work_of_adhesion_is_capped": "The calculated work to part is larger than the metal's own work of cohesion, so the work of adhesion is the latter. The work to part is the interface's, and a margin of under about 0.1 J/m² doesn't settle which would break first.", "notes_on_the_results": {"warnings": ["The first layer's atoms have moved sideways against one another by 0.5 Å in rms, so that layer has turned or rearranged under the rest of the film, and the results are for that structure. In PET-MAD this placing takes 2.00 J/m² to part, against a median of 1.99 for all 16."]}, "run_times": ["search of a film's placings with PET-MAD (128 atoms): 126 s on 16 vCPUs (AMD EPYC).", "r²SCAN+rVV10 relaxation of a slab, 5 runs (44 to 128 atoms): 44 to 565 s each on 16 vCPUs (AMD EPYC)."]}